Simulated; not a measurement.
{"formula": "Ca2Pd3Ga5", "space_group": "Ibam", "property": "relaxed structure and formation energy", "method": {"name": "r²SCAN", "program": "dft", "known_error": "On alloys and other crystals with few anions or none in our tests, it missed measured formation enthalpies by 0.05 eV per atom and volumes by 1.5% on average. Its competing phases and elements may have used any of our builds. Put on one zero, their energies agreed within 0.13 meV per atom in nine of ten, but about one magnetic run in fifty ended in another state."}, "notes": ["A learned potential took the relaxation's first steps, and DFT finished it. No distortion of lower symmetry was looked for, except any that an order of spins or orbitals brings, so the crystal may be unstable against one.", "The hull is built from a list of measured and predicted phases of these elements, in the same method. Most of those were relaxed by a learned potential and then loosely by DFT, which in a few left the potential's cell as it was.", "In our tests the cohesive energies of 22 transition metals missed by 0.4 eV per atom on average, and a compound carries its elements' errors in proportion.", "The states at the Fermi level are averaged over about 0.1 eV.", "A label such as Pd1 counts that element's sites, in the structure's order.", "The formation energy is relative to fcc Ca, fcc Pd (ferromagnetic in r²SCAN, unlike the real metal; the moments lower that metal by about 10 meV per Pd atom) and α-Ga.", "Our list of phases has no other structure of this formula, so none was compared."], "values": {"formation_energy_eV_per_atom": -0.718, "energy_above_hull_meV_per_atom": 0, "cohesive_energy_eV_per_atom": 3.78, "band_gap_eV": 0.0, "states_at_fermi_level_per_eV_per_atom": 0.38, "unenhanced_sommerfeld_coefficient_mJ_per_K2_per_mol_of_atoms": 0.89, "density_g_per_cm3": 6.65, "volume_Å3_per_atom": 18.68, "magnetic_order": "none", "dimensions_of_bonding": 3, "is_polar": false, "nearest_neighbours_Å": {"Pd–Ga": 2.5, "Ca–Ga": 3.12}, "neighbours": {"Ca": "10 Ga at 3.12 to 3.43 Å and 4 Pd (2 at 3.19, 1 at 3.23 and 1 at 3.31 Å)", "Pd1": "6 Ga (4 at 2.55 and 2 at 2.67 Å) and 2 Pd at 2.88 Å", "Pd2": "5 Ga (1 at 2.50, 2 at 2.53 and 2 at 2.55 Å) and 4 Ca (2 at 3.19, 1 at 3.23 and 1 at 3.31 Å)", "Ga1": "4 Pd at 2.53 Å, 2 Ga at 2.88 Å and 4 Ca at 3.25 Å", "Ga2": "3 Pd (2 at 2.55 and 1 at 2.67 Å), 4 Ga (2 at 2.65 and 2 at 2.88 Å) and 4 Ca (2 at 3.23 and 2 at 3.34 Å)", "Ga3": "3 Pd (1 at 2.50 and 2 at 2.55 Å), 2 Ga at 2.65 Å and 4 Ca (2 at 3.12, 1 at 3.21 and 1 at 3.43 Å)"}, "lowest_mixture_of_other_formulas": [{"formula": "CaPdGa3", "space_group": "Cmcm", "share_of_atoms": 0.5, "formation_energy_eV_per_atom": -0.653, "structure_is_by_analogy": true}, {"formula": "CaPd3Ga2", "space_group": "Imma", "share_of_atoms": 0.4, "formation_energy_eV_per_atom": -0.818, "structure_is_from": "our own calculations"}, {"formula": "CaGa2", "space_group": "P6_3/mmc", "share_of_atoms": 0.1, "formation_energy_eV_per_atom": -0.601, "structure_is_from": "the Materials Project"}], "energy_above_that_mixture_meV_per_atom": -5}, "structure": {"cell": {"a": 10.113, "b": 12.823, "c": 5.762}, "sites": [["Ca", "8j", 0.2272, 0.36, 0], ["Pd", "4a", 0, 0, 0.25], ["Pd", "8j", 0.092, 0.6447, 0], ["Ga", "4b", 0.5, 0, 0.25], ["Ga", "8g", 0, 0.2082, 0.25], ["Ga", "8j", 0.1684, 0.0967, 0]], "relaxed_in": "r²SCAN", "before_relaxation": {"source": "a calculated one from the Open Quantum Materials Database", "space_group": "Ibam", "cell": {"a": 10.197, "b": 12.968, "c": 5.797}, "sites": [["Ca", "8j", 0.226, 0.3574, 0], ["Pd", "4a", 0, 0, 0.25], ["Pd", "8j", 0.0907, 0.6463, 0], ["Ga", "4b", 0.5, 0, 0.25], ["Ga", "8g", 0, 0.2061, 0.25], ["Ga", "8j", 0.1721, 0.0928, 0]]}}, "notes_on_the_results": {"notes": ["The relaxed crystal is itself among the listed phases, one from OQMD.", "No lower state came from starting with parallel spins."]}, "run_times": {"relaxation_and_ground_state": ["The learned potential PET-MAD, first guess at the structure, which DFT may not use (20 atoms): 10 s on 4 vCPUs (Intel Xeon).", "r²SCAN single point, 2 runs (20 atoms): 34 s (96 k-points, light settings) and 48 s (32 k-points, spin-polarised) on 4 vCPUs (Intel Xeon).", "r²SCAN single point, 3 runs (20 atoms): from 16 s (96 k-points, spin-polarised, light settings) to 23 s (288 k-points) on 16 vCPUs (AMD EPYC), summing to 58 s.", "r²SCAN relaxation, 2 runs (20 atoms): 19 s (135 k-points, 5 steps) and 29 s (288 k-points, 4 steps) on 16 vCPUs (AMD EPYC).", "r²SCAN single point with band energies (20 atoms, 135 k-points, bands at 122 k-points): 29 s on 16 vCPUs (AMD EPYC).", "Together these used 42 vCPU-minutes."]}}